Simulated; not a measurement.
{"formula": "MgNiFeO(PO4)2", "space_group": "Pnma", "property": "orbital make-up of the electronic states", "method": {"name": "r²SCAN+U (U = 2.4 eV on Ni and 2.5 eV on Fe), with Löwdin's projections of the states", "program": "our DFT code", "known_error": "In our tests on eleven compounds of Cr to Ni, VASP's U, which acts on other orbitals than our DFT code's, gave the d states 1 to 9 points more of the valence edge, in one made the lowest empty state another band's, and moved the d states' centre up by up to 0.4 eV and the anion's p down by up to 0.6 in the five where those were compared, while another choice of orbitals often changes a share by 10 to 60% of itself."}, "notes": ["Our DFT code projects the states on free atoms' orbitals, made orthogonal by Löwdin's method, and our own script averages over energy, so counts and shares are approximate.", "A shell's centre is the mean energy of the middle 80% of its filled states, over all its element's atoms, and its marks are the means around their 10% and 90% points. Its count includes its share of the bonds, so a formally empty shell has one too.", "What a shell has below the lowest energy that is counted, as in the 2s bands of N, O and F, is left out, so its count can be short.", "Energies are from the valence-band top, and states are counted down to −12 eV. A shell may have gaps between its marks, so its centre is a mean and needn't be a level. Weight in a distant band can pull a mark far out, and the centre too.", "The U lowers the filled states of the shell that it acts on and raises the empty ones, so these figures depend on its size.", "The shares of the highest filled and the lowest empty state are means over any states that are degenerate with them. Those within 0.3 eV can differ, since a flatter band nearby can outweigh that state.", "The rest of the states lies in shells that aren't named, such as most elements' outer s, or in no orbital, as between the atoms. Most metals' empty p shells aren't projected on, so their neighbours' counts and shares take in part of that weight.", "The remaining notes are on the crystal's structure and ground state.", "In our tests on oxides, the gap in r²SCAN with a U missed measured ones by 0.5 eV on average, and was about as often too wide as too narrow.", "r²SCAN+U can choose the wrong magnetic order, or give one to a crystal that really has none."], "caution": "The crystal's structure or ground state is in some doubt; see the notes after the results.", "structure": {"cell": {"a": 13.94, "b": 6.208, "c": 7.129}, "sites": [["Mg", "4c", 0.2193, 0.25, 0.0857], ["Ni", "4a", 0, 0, 0], ["Fe", "4c", 0.1199, 0.25, 0.6438], ["P", "4c", 0.3082, 0.25, 0.6193], ["P", "4c", 0.426, 0.25, 0.1374], ["O", "4c", 0.0008, 0.25, 0.514], ["O", "4c", 0.0537, 0.25, 0.8741], ["O", "4c", 0.2337, 0.25, 0.458], ["O", "4c", 0.2463, 0.25, 0.8006], ["O", "4c", 0.4748, 0.25, 0.3304], ["O", "8d", 0.1337, 0.5381, 0.114], ["O", "8d", 0.1443, 0.5609, 0.6242]], "relaxed_in": "r²SCAN+U (U = 2.4 eV on Ni and 2.5 eV on Fe)", "starting_structure": "a calculated one from the Materials Project"}, "values": {"filled_shells": {"Ni 3d": {"electrons_per_atom": 8.1, "centre_eV": -3.14, "lower_mark_eV": -5.6, "upper_mark_eV": -1.2}, "Fe 3d": {"electrons_per_atom": 5.6, "centre_eV": -5.82, "lower_mark_eV": -7.7, "upper_mark_eV": -2.0}, "P 3p": {"electrons_per_atom": 1.0, "centre_eV": -5.55, "lower_mark_eV": -7.2, "upper_mark_eV": -2.8}, "O 2p": {"electrons_per_atom": 5.1, "centre_eV": -3.31, "lower_mark_eV": -6.9, "upper_mark_eV": -0.8}}, "shares_within_0.3_eV_of_the_valence_band_top_percent": {"O 2p": 79, "Ni 3d": 9, "Fe 3d": 9, "the rest": 3}, "shares_within_0.3_eV_of_the_conduction_band_bottom_percent": {"O 2p": 66, "Ni 3d": 22, "Fe 3d": 7, "P 3p": 1, "the rest": 4}, "shares_of_the_highest_filled_state_percent": {"O 2p": 79, "Fe 3d": 14, "Ni 3d": 4, "the rest": 3}, "shares_of_the_lowest_empty_state_percent": {"O 2p": 65, "Ni 3d": 23, "Fe 3d": 6, "P 3p": 1, "the rest": 5}}, "ground_state": {"method": "r²SCAN+U", "program": "our DFT code", "energy_above_hull_meV_per_atom": 89, "magnetic_order": "antiferromagnetic"}, "notes_on_the_results": {"notes": ["The remaining notes are on the crystal's structure and ground state.", "The electrons with a U may settle in several states, and this is the lowest that a search found in this cell."]}, "run_times": {"this_property": ["Our DFT code, r²SCAN+U single point with density of states (112 atoms, 45 k-points, 144-point k-mesh for the density of states, spin-polarised): 47 min on 16 vCPUs (Intel Xeon)."]}}